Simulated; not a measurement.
{"formula": "Ba3RuO6", "space_group": "C2/m", "property": "Bader charges", "method": {"name": "r²SCAN, with Bader's analysis of the density", "program": "our DFT code", "known_error": "In our tests on over 100 crystals, our DFT code's and VASP's mean charges of an element differed by 0.01 e in the median, and by about 0.3 e at most, in perchlorates, where our DFT code's match a calculation with all the electrons."}, "notes": ["A Bader charge is not an oxidation state: in a salt it's usually smaller, and in an alloy it also counts how the atoms share the space.", "Our own script averages the atoms' charges, and gives any maximum of the density on a bond between two like atoms of a non-metal or metalloid to those atoms.", "Electrons between the atoms, as in an electride, count as an atom's unless the density has a maximum there.", "The remaining notes are on the crystal's structure and ground state.", "Without a U, r²SCAN can turn an insulating oxide or halide with moments into a metal.", "r²SCAN can give a metal moments that are too large, or that the real one lacks, and can choose the wrong order."], "caution": "The crystal's structure or ground state is in some doubt; see the notes after the results.", "values": {"mean_charges_e": {"Ba": 1.57, "Ru": 2.27, "O": -1.16}, "mean_basin_volumes_Å3": {"Ba": 23.8, "Ru": 9.3, "O": 14.4}}, "structure": {"cell": {"a": 10.41, "b": 6.051, "c": 6.327, "beta": 123.18}, "sites": [["Ba", "2a", 0, 0, 0], ["Ba", "4i", 0.2393, 0, 0.7227], ["Ru", "2d", 0, 0.5, 0.5], ["O", "4i", 0.2955, 0, 0.2083], ["O", "8j", 0.0558, 0.2745, 0.3479]], "relaxed_in": "r²SCAN", "starting_structure": "a calculated one from the Alexandria database"}, "ground_state": {"method": "r²SCAN", "program": "our DFT code", "energy_above_hull_meV_per_atom": 58, "magnetic_order": "antiferromagnetic", "kind_of_order_is_decided_in_this_method": false}, "notes_on_the_results": {"notes": ["The remaining notes are on the crystal's structure and ground state.", "The magnetic order is undecided, since the lowest states are too close to rank with confidence.", "The ground state leaves out spin–orbit coupling, which is strong on Ru, and can change or remove the moments, and with them the order and any gap."]}, "run_times": {"this_property": ["Our DFT code, r²SCAN single point with Bader charges (20 atoms, 256 k-points, spin-polarised): 50 s on 16 vCPUs (AMD EPYC)."]}}